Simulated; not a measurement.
{"formula": "AgIn3P2Te2", "space_group": "P-4m2", "property": "Seebeck coefficient against doping and temperature", "of": {"carriers": "holes"}, "method": {"name": "Boltzmann equation at a constant relaxation time, on HSE06's bands with spin–orbit coupling, as our own script fitted them to its levels and r²SCAN's", "program": "The DFT code and BoltzTraP2 26.3.1", "known_error": "In our tests on 16 doped crystals with gaps under 1 eV in r²SCAN, it missed 66 measured coefficients by 20 μV/K in the median, and nine in ten by under 70. Our checks add no k-points between the lines that a note describes, so a value can occasionally be off by several times what they show, above all where many bands cross near an edge, as in a supercell."}, "notes": ["Each mass is that of one parabolic band with as many holes and the same conductivity or Seebeck coefficient. Those are of the holes alone, and count the undoped crystal's own among them.", "While one sign of carrier conducts, the coefficient depends on how the relaxation time changes with energy, and not on its length. The second set of values has scattering in proportion to the density of states, which in doped crystals missed measurements by more, nearly always falling short, and sometimes had the wrong sign.", "Doping only moves the Fermi level in the static crystal's bands, which is crude at 10²¹ per cm³. Phonon drag and polarons are left out, and whether the crystal can be so doped or so heated isn't calculated.", "The remaining notes are on the crystal's structure and ground state.", "The ground state's two gaps alone don't show whether spin–orbit coupling has inverted the bands.", "r²SCAN+rVV10 puts Cu's and Ag's filled d levels too high, so such a compound's gap is typically 0.6 to 1.1 eV too narrow, and can close.", "With spin–orbit coupling a gap in r²SCAN+rVV10 is usually too narrow, unless the bands are inverted, so it needn't be nearer the real one than the gap without."], "caution": "Some of these results are doubtful; see the notes after them.", "values": {"net_doping_per_cm3": [1e+18, 1e+19, 1e+20, 1e+21], "seebeck_coefficient_microvolt_per_K": {"300 K": [360, 200, 138, 78], "600 K": [591, 406, 252, 111], "900 K": [141, 483, 309, 133]}, "seebeck_coefficient_with_scattering_by_density_of_states_microvolt_per_K": {"300 K": [254, 78, 4, 80], "600 K": [348, 216, 74, 96], "900 K": [-378, 105, 157, 114]}, "seebeck_coefficient_by_axis_microvolt_per_K": {"a": {"300 K": [357, 199, 147, 81], "600 K": [602, 416, 262, 113], "900 K": [235, 494, 316, 134]}, "c": {"300 K": [380, 207, 83, -29], "600 K": [504, 323, 148, 27], "900 K": [-273, 343, 208, 79]}}, "conductivity_over_relaxation_time_1e18_per_ohm_m_s": {"300 K": [0.078, 0.66, 4.4, 34], "600 K": [0.046, 0.45, 3.9, 33], "900 K": [0.08, 0.38, 3.6, 32]}, "conductivity_over_relaxation_time_by_axis_1e18_per_ohm_m_s": {"a": {"300 K": [0.1, 0.84, 5.6, 50], "600 K": [0.061, 0.6, 5.4, 49], "900 K": [0.098, 0.53, 5.1, 47]}, "c": {"300 K": [0.032, 0.29, 1.9, 2.4], "600 K": [0.015, 0.14, 1.1, 2.6], "900 K": [0.044, 0.082, 0.66, 2.7]}}, "undoped_seebeck_coefficient_microvolt_per_K": {"300 K": -648, "600 K": -380, "900 K": -251}, "undoped_seebeck_coefficient_with_scattering_by_density_of_states_microvolt_per_K": {"300 K": -994, "600 K": -510, "900 K": -326}, "undoped_seebeck_coefficient_by_axis_microvolt_per_K": {"a": {"300 K": -555, "600 K": -326, "900 K": -202}, "c": {"300 K": -892, "600 K": -514, "900 K": -373}}, "undoped_conductivity_over_relaxation_time_1e18_per_ohm_m_s": {"300 K": 6e-06, "600 K": 0.0076, "900 K": 0.12}, "undoped_conductivity_over_relaxation_time_by_axis_1e18_per_ohm_m_s": {"a": {"300 K": 6.5e-06, "600 K": 0.0081, "900 K": 0.12}, "c": {"300 K": 4.9e-06, "600 K": 0.0066, "900 K": 0.1}}, "undoped_carriers_of_each_sign_per_cm3": {"300 K": 14000000000000.0, "600 K": 2.3e+16, "900 K": 4.1e+17}, "fermi_level_below_the_valence_band_top_eV": {"300 K": [-0.04, 0.03, 0.13, 0.26], "600 K": [-0.18, -0.06, 0.07, 0.25], "900 K": [-0.35, -0.18, 0.0, 0.24]}, "conductivity_mass_in_electron_masses": {"300 K": [0.36, 0.43, 0.64, 0.83], "600 K": [0.62, 0.63, 0.72, 0.85], "900 K": [0.75, 0.75, 0.78, 0.87]}, "seebeck_mass_in_electron_masses": {"300 K": [0.35, 0.45, 1.2, 2.7], "600 K": [1.1, 1.2, 1.6, 2.0], "900 K": [1.6, 1.6, 1.7, 1.7]}, "highest_power_factor_over_relaxation_time_1e10_W_per_m_K2_s": {"300 K": 24, "600 K": 45, "900 K": 60}, "doping_at_that_power_factor_per_cm3": {"300 K": 7e+20, "600 K": 6e+20, "900 K": 7e+20}, "seebeck_coefficient_at_that_power_factor_microvolt_per_K": {"300 K": 98, "600 K": 144, "900 K": 167}, "with_a_coefficient_of_at_least_100_microvolt_per_K": {"highest_power_factor_over_relaxation_time_1e10_W_per_m_K2_s": {"300 K": 24}, "doping_at_that_power_factor_per_cm3": {"300 K": 7e+20}, "seebeck_coefficient_at_that_power_factor_microvolt_per_K": {"300 K": 101}}, "gap_of_these_bands_eV": 0.6}, "structure": {"cell": {"a": 4.301, "c": 12.629}, "sites": [["Ag", "1a", 0, 0, 0], ["In", "1d", 0, 0, 0.5], ["In", "2f", 0.5, 0.5, 0.2755], ["P", "2g", 0, 0.5, 0.3877], ["Te", "2g", 0, 0.5, 0.8642]], "relaxed_in": "r²SCAN+rVV10", "starting_structure": "a calculated one, made by putting other elements into a structure from the Materials Project or the Crystallography Open Database and relaxing it with the learned potential PET-OMat"}, "ground_state": {"method": "r²SCAN+rVV10", "program": "dft", "energy_above_hull_meV_per_atom": 25, "magnetic_order": "none"}, "notes_on_the_results": {"notes": ["The bands are r²SCAN's, corrected by a fit to HSE06's own levels at 44 k-points. Near the edges the fit misses a point that is left out of it by about 2 meV, on average.", "The bands have a gap of 0.60 eV, against a gap of 0.23 eV in r²SCAN with spin–orbit coupling. HSE06 was made self-consistent on a thin k-mesh, which can widen a narrow gap by about 0.05 eV.", "The sums count the calculated bands' states within 1.2 eV of the band edges, with BoltzTraP2's limit on the Fermi function's argument (fd._FD_XMAX) set to 60. For the second set, our script finds the mean squared velocity at each energy in bins of 0.005 meV, on up to eight randomly shifted k-meshes.", "BoltzTraP2 interpolated the bands from 693 k-points that symmetry leaves distinct, and misses further points near the edges by about 1 meV. The crystal's lattice planes lie up to 12.6 Å apart, so each k-point near a band edge was put on a line of 16 across the zone, at right angles to those planes. As a check, the sums were repeated with lines of half as many, and with a Fourier series that is smoother from one line to the next, each time with other random shifts. That changes the given tables of Seebeck coefficients and conductivities by 1% or less, with a coefficient's size taken as at least 86 μV/K and at most 500.", "The undoped crystal's own electrons and holes change the coefficient by 10 μV/K or more up to 10¹⁹ per cm³ at 900 K, and the second set's often at heavier doping and lower temperature too. Those values hang on the gap, and on giving electrons and holes the same relaxation time.", "The undoped values hang on the gap, and the coefficient above all on the assumption that electrons and holes have the same relaxation time. At 300 and 600 K they hold only for a perfect crystal, since a real one's defects can outnumber so few carriers.", "The values without an axis are for grains of all orientations side by side. It can conduct under 5% as well along c as it does at best, so the coefficient there is of little use, and a few carriers of the other sign can set it.", "The highest power factor is sought among the dopings of 10¹⁷ to 10²¹ per cm³ that give the coefficient the carriers' own sign, and leave the Fermi level within 0.5 eV of the gap. At 300 K its coefficient is under 100 μV/K in size, so the carriers' own conduction of heat would leave a poor thermoelectric."]}, "run_times": {"this_property": ["r²SCAN single point, 2 runs (8 atoms): 6 s (36 k-points) and 9 s (144 k-points) on 4 vCPUs (AMD EPYC 9R45).", "r²SCAN single point with band energies, 3 runs (8 atoms, 100 k-points): from 10 s (bands at 3 k-points) to 29 s (bands at 78 k-points) on 4 vCPUs (Intel Xeon 6975P-C), summing to 51 s.", "r²SCAN+SOC single point with band energies, 10 runs (8 atoms, 100 k-points): from 13 s (bands at 6 k-points) to 1.7 min (bands at 114 k-points) on 16 vCPUs, summing to 9.0 min.", "Gaussian-process model of a hybrid's correction to the bands, 3 runs: 1 s each on 4 vCPUs (AMD EPYC), summing to 3 s.", "HSE06+SOC single point with band energies, 2 runs (8 atoms, 16 k-points, light settings): 4.1 min (bands at 17 k-points) and 5.0 min (bands at 21 k-points) on 16 vCPUs (AMD EPYC).", "BoltzTraP2, band interpolation and Boltzmann transport, 3 runs (8 atoms, 10 bands): from 22 s (415 irreducible k-points) to 24 s (693 irreducible k-points) on 4 vCPUs (Intel Xeon), summing to 69 s.", "Together these used 5.0 vCPU-hours."]}}